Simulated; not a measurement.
{"subject": "Diffusion of Ni as an interstitial, at charge 0, along the Σ5 (310)[001] symmetric tilt boundary of Si (diamond)", "series": ["Interstitials diffusing along the Σ5 (310)[001] symmetric tilt boundary of Si (diamond), in which the moving element or its charge changes", "Diffusion of Ni as an interstitial, at charge 0, along grain boundaries of Si (diamond), in which the boundary changes"], "method": "Plane-wave PAW r²SCAN in our DFT code, at a cutoff of 480 eV, with no spin–orbit coupling, zero-point energy, tunnelling or entropy. The periodic cell has 144 sites and one defect, 10.2 Å from its images. Its size is fixed, as are the atoms at its second boundary, 15.6 Å away. The perfect crystal's cell has 216 sites, and meshes that are about as dense. A learned potential proposed the defect's forms and the hops between them, some of several atoms at once, within about 4.5 Å of the boundary. An optimiser of ours then relaxed on r²SCAN's forces the forms that might be lowest, and the forms and saddles of the lowest routes, aiming at 0.03 eV/Å, on 6 k-points and with a Gaussian smearing of 0.01 eV. Those runs had no spin. Hops in which atoms pass from site to site in a ring round the cell were left out. Each relaxed hop was traced from end to end, in steps that move no atom by more than about 0.7 Å, so a short one may have no points but its ends and its top. No frequencies were calculated. Each energy is a single point on 6 k-points, with a search for lower electronic states, extrapolated from a smearing of 0.01 eV. In the hybrids that search is the program's lighter one. The other methods are such single points on r²SCAN's deciding structures, on 6 k-points, scaled to their own volume of Si: HSE06 (360 eV, lengths × 0.999), DD-PBE0 (360 eV, lengths × 1.0024) and PBEsol (360 eV, lengths × 0.9978). Lengths, charges and moments are r²SCAN's. DD-PBE0 is a dielectric-dependent hybrid, whose share of exact exchange, 0.085, is one over r²SCAN's electronic permittivity of the host. Levels are means over the k-points, counted from the perfect crystal's valence edge. One with little share near the defect is the host's. A route is a chain of hops that carries Ni on without end, at least partly along the named direction, and its migration barrier is its highest point over that defect's lowest form. Each migration barrier counts from the lowest state in its own cell, so where the boundary binds the mover it can have a higher one than the crystal and still carry more.", "known_errors": "In random cases with a gap, a second search, twice as hard and on another potential, changed the easiest direction's value by 0.14 eV on average (10% of the mean value), and by over 0.1 eV in 2 of 12, and the other direction's by 0.05 eV on average (3% of the mean value), and by over 0.1 eV in 1 of 10. In tests, mostly of metals' grain boundaries, a new search in a cell of about twice the area changed the easiest direction's value by 0.15 eV on average (8% of the mean value), and by over 0.1 eV in 7 of 12, and the other direction's by 0.13 eV on average (6% of the mean value), and by over 0.1 eV in 3 of 11. One ordered boundary or interface at 0 K isn't a real one, which is more disordered and has many routes.", "lab_check": "Too few measurements could be compared to pass or fail our migration barriers in semiconductors. The mean error of r²SCAN was 1.39 eV for 5 activation energies of guests in polycrystalline Si, two of them of one guest (51% of their size, with 4 of ours too low). A dopant's measured one includes the cost of forming the defect that carries it, which a migration barrier doesn't. Counted instead from the dopant on its site, as we did only afterwards, As's two values are 30 and 33% too low.", "clean_boundary": {"method": "r²SCAN", "crystal": "diamond", "sigma": 5, "disorientation_deg": 36.87, "energy_J_m2": 0.403, "excess_volume_A": 0.14, "work_of_separation_J_m2": 2.89, "roomiest_hole_radius_A": 2.53, "roomiest_hole_radius_in_the_bulk_A": 2.36, "repeat_in_coincidence_cells": 1, "found_by": "A search of 964 trials on interatomic potentials, ranked by the learned PET-MAD, varied the grains' slide, the boundary's number of atoms and its repeat, at the crystal's composition. r²SCAN relaxed the lowest candidates, and this is the lowest of those that ended soundly, or the simplest that ties with it."}, "gap_of_the_perfect_crystal_eV": {"r²SCAN": 0.77, "HSE06": 1.14, "DD-PBE0": 0.99, "PBEsol": 0.47}, "in_the_perfect_crystal": [{"defect": "Ni as an interstitial", "searched": {"PET-MAD": {"starts": 47, "forms": 1, "paths": 4}, "r²SCAN": {"forms": 1, "paths": 1}}, "forms": [{"form": "A", "Ni": {"neighbours_A": {"Si": [2.29, 2.29, 2.29, 2.35, 2.36, 2.36]}, "next_atom_beyond_those_A": 3.21, "Voronoi_volume_A3": 15.1, "Bader_charge_e": -0.26}, "levels": {"r²SCAN": {"highest_filled": {"eV": -0.05, "share_near_the_defect": 0.23}, "lowest_empty": {"eV": 0.94, "share_near_the_defect": 0.07}}, "HSE06": {"highest_filled": {"eV": -0.05, "share_near_the_defect": 0.21}, "lowest_empty": {"eV": 1.31, "share_near_the_defect": 0.06}}}, "over_the_lowest_form_eV": {"r²SCAN": 0.0}}], "main_hops": [{"hop": 1, "between_forms": ["A", "A"], "atoms_that_move_A": [["Ni", 1.96]], "Ni_at_the_top": {"neighbours_A": {"Si": [2.33, 2.33, 2.46, 2.47, 2.52, 2.71, 2.72, 2.72, 2.72, 2.92]}, "next_atom_beyond_those_A": 4.33, "Voronoi_volume_A3": 14.7, "Bader_charge_e": -0.05}, "levels": {"r²SCAN": {"highest_filled": {"eV": -0.09, "share_near_the_defect": 0.23}, "lowest_empty": {"eV": 0.91, "share_near_the_defect": 0.13}}, "HSE06": {"highest_filled": {"eV": -0.11, "share_near_the_defect": 0.12}, "lowest_empty": {"eV": 1.3, "share_near_the_defect": 0.1}}}, "top_over_its_two_ends_eV": {"r²SCAN": [0.13, 0.13]}, "top_over_the_lowest_form_eV": {"r²SCAN": 0.13}}], "lowest_route_in_any_direction": {"hops_in_a_repeat": 2, "repeat_A": 3.85, "highest_hop": 1, "migration_barrier_eV": {"r²SCAN": 0.13, "HSE06": 0.13, "DD-PBE0": 0.1, "PBEsol": 0.05}}}], "at_the_boundary": [{"defect": "Ni as an interstitial", "searched": {"PET-MAD": {"starts": 130, "forms": 29, "paths": 382}, "r²SCAN": {"forms": 9, "paths": 8, "further_tops_looked_at": 27}}, "forms": [{"form": "A", "Ni": {"height_A": 1.15, "neighbours_A": {"Si": [2.29, 2.3, 2.32, 2.32, 2.36, 2.44]}, "next_atom_beyond_those_A": 3.4, "Voronoi_volume_A3": 16.8, "Bader_charge_e": -0.27}, "levels": {"r²SCAN": {"highest_filled": {"eV": -0.22, "share_near_the_defect": 0.44}, "lowest_empty": {"eV": 1.06, "share_near_the_defect": 0.11}}, "HSE06": {"highest_filled": {"eV": -0.23, "share_near_the_defect": 0.4}, "lowest_empty": {"eV": 1.43, "share_near_the_defect": 0.1}}}, "over_the_lowest_form_eV": {"r²SCAN": 0.0}}, {"form": "B", "Ni": {"height_A": 1.54, "neighbours_A": {"Si": [2.3, 2.31, 2.31, 2.36, 2.36, 2.46]}, "next_atom_beyond_those_A": 3.28, "Voronoi_volume_A3": 16.2, "Bader_charge_e": -0.25}, "levels": {"r²SCAN": {"highest_filled": {"eV": -0.25, "share_near_the_defect": 0.47}, "lowest_empty": {"eV": 1.07, "share_near_the_defect": 0.09}}, "HSE06": {"highest_filled": {"eV": -0.26, "share_near_the_defect": 0.43}, "lowest_empty": {"eV": 1.45, "share_near_the_defect": 0.08}}}, "over_the_lowest_form_eV": {"r²SCAN": 0.04}}, {"form": "C", "Ni": {"height_A": 2.93, "neighbours_A": {"Si": [2.28, 2.28, 2.31, 2.36, 2.38, 2.45]}, "next_atom_beyond_those_A": 3.52, "Voronoi_volume_A3": 16.3, "Bader_charge_e": -0.27}, "levels": {"r²SCAN": {"highest_filled": {"eV": -0.25, "share_near_the_defect": 0.46}, "lowest_empty": {"eV": 1.07, "share_near_the_defect": 0.09}}}, "over_the_lowest_form_eV": {"r²SCAN": 0.09}}, {"form": "D", "Ni": {"height_A": 3.21, "neighbours_A": {"Si": [2.27, 2.3, 2.3, 2.31, 2.34, 2.43]}, "next_atom_beyond_those_A": 3.25, "Voronoi_volume_A3": 16.1, "Bader_charge_e": -0.28}, "levels": {"r²SCAN": {"highest_filled": {"eV": -0.21, "share_near_the_defect": 0.46}, "lowest_empty": {"eV": 1.06, "share_near_the_defect": 0.11}}}, "over_the_lowest_form_eV": {"r²SCAN": 0.24}}, {"form": "E", "Ni": {"height_A": 3.9, "neighbours_A": {"Si": [2.27, 2.28, 2.28, 2.32, 2.34, 2.35]}, "next_atom_beyond_those_A": 3.29, "Voronoi_volume_A3": 14.9, "Bader_charge_e": -0.31}, "levels": {"r²SCAN": {"highest_filled": {"eV": -0.14, "share_near_the_defect": 0.49}, "lowest_empty": {"eV": 1.07, "share_near_the_defect": 0.09}}}, "over_the_lowest_form_eV": {"r²SCAN": 0.31}}, {"form": "F", "Ni": {"height_A": 4.62, "neighbours_A": {"Si": [2.26, 2.32, 2.33, 2.34, 2.34, 2.35]}, "next_atom_beyond_those_A": 3.18, "Voronoi_volume_A3": 15.1, "Bader_charge_e": -0.26}, "levels": {"r²SCAN": {"highest_filled": {"eV": -0.18, "share_near_the_defect": 0.48}, "lowest_empty": {"eV": 1.06, "share_near_the_defect": 0.12}}}, "over_the_lowest_form_eV": {"r²SCAN": 0.38}}, {"form": "G", "Ni": {"height_A": 3.76, "neighbours_A": {"Si": [2.27, 2.29, 2.34, 2.36, 2.38, 2.41]}, "next_atom_beyond_those_A": 3.01, "Voronoi_volume_A3": 15.0, "Bader_charge_e": -0.23}, "levels": {"r²SCAN": {"highest_filled": {"eV": -0.23, "share_near_the_defect": 0.42}, "lowest_empty": {"eV": 1.05, "share_near_the_defect": 0.12}}}, "over_the_lowest_form_eV": {"r²SCAN": 0.42}}, {"form": "H", "Ni": {"height_A": 3.76, "neighbours_A": {"Si": [2.28, 2.29, 2.34, 2.36, 2.39, 2.41]}, "next_atom_beyond_those_A": 3.01, "Voronoi_volume_A3": 15.0, "Bader_charge_e": -0.23}, "levels": {"r²SCAN": {"highest_filled": {"eV": -0.23, "share_near_the_defect": 0.42}, "lowest_empty": {"eV": 1.04, "share_near_the_defect": 0.12}}}, "over_the_lowest_form_eV": {"r²SCAN": 0.42}}], "main_hops": [{"hop": 1, "between_forms": ["D", "C"], "atoms_that_move_A": [["Ni", 1.72]], "Ni_at_the_top": {"height_A": 2.87, "neighbours_A": {"Si": [2.28, 2.28]}, "next_atom_beyond_those_A": 2.52, "Voronoi_volume_A3": 16.1, "Bader_charge_e": -0.08}, "levels": {"r²SCAN": {"highest_filled": {"eV": -0.05, "share_near_the_defect": 0.67}, "lowest_empty": {"eV": 1.02, "share_near_the_defect": 0.22}}}, "top_over_its_two_ends_eV": {"r²SCAN": [0.22, 0.38]}, "top_over_the_lowest_form_eV": {"r²SCAN": 0.46}}, {"hop": 2, "between_forms": ["E", "F"], "atoms_that_move_A": [["Ni", 3.38]], "Ni_at_the_top": {"height_A": 5.09, "neighbours_A": {"Si": [2.35, 2.4, 2.43, 2.44, 2.47, 2.68, 2.72, 2.75, 2.77, 2.87]}, "next_atom_beyond_those_A": 4.29, "Voronoi_volume_A3": 14.6, "Bader_charge_e": -0.05}, "levels": {"r²SCAN": {"highest_filled": {"eV": -0.16, "share_near_the_defect": 0.63}, "lowest_empty": {"eV": 1.02, "share_near_the_defect": 0.23}}}, "top_over_its_two_ends_eV": {"r²SCAN": [0.17, 0.1]}, "top_over_the_lowest_form_eV": {"r²SCAN": 0.48}}, {"hop": 3, "between_forms": ["H", "D"], "atoms_that_move_A": [["Ni", 2.58]], "Ni_at_the_top": {"height_A": 4.24, "neighbours_A": {"Si": [2.3, 2.31, 2.34, 2.42, 2.56, 2.67, 2.74, 2.76]}, "next_atom_beyond_those_A": 2.96, "Voronoi_volume_A3": 14.8, "Bader_charge_e": -0.12}, "levels": {"r²SCAN": {"highest_filled": {"eV": -0.19, "share_near_the_defect": 0.57}, "lowest_empty": {"eV": 1.06, "share_near_the_defect": 0.16}}, "HSE06": {"highest_filled": {"eV": -0.27, "share_near_the_defect": 0.44}, "lowest_empty": {"eV": 1.45, "share_near_the_defect": 0.13}}}, "top_over_its_two_ends_eV": {"r²SCAN": [0.07, 0.25]}, "top_over_the_lowest_form_eV": {"r²SCAN": 0.49}}, {"hop": 4, "between_forms": ["F", "G"], "atoms_that_move_A": [["Ni", 1.84]], "Ni_at_the_top": {"height_A": 3.74, "neighbours_A": {"Si": [2.25, 2.36, 2.46, 2.48, 2.53, 2.59, 2.66, 2.85, 2.87, 2.94]}, "next_atom_beyond_those_A": 4.31, "Voronoi_volume_A3": 14.7, "Bader_charge_e": -0.09}, "levels": {"r²SCAN": {"highest_filled": {"eV": -0.2, "share_near_the_defect": 0.52}, "lowest_empty": {"eV": 1.03, "share_near_the_defect": 0.17}}, "HSE06": {"highest_filled": {"eV": -0.27, "share_near_the_defect": 0.38}, "lowest_empty": {"eV": 1.43, "share_near_the_defect": 0.14}}}, "top_over_its_two_ends_eV": {"r²SCAN": [0.12, 0.08]}, "top_over_the_lowest_form_eV": {"r²SCAN": 0.5}}], "lowest_route_along_[001]": {"hops_in_a_repeat": 7, "repeat_A": {"[001]": 5.44, "[1-30]": 8.61}, "highest_hop": 4, "migration_barrier_eV": {"r²SCAN": 0.5, "HSE06": 0.5, "DD-PBE0": 0.46, "PBEsol": 0.38}}, "lowest_route_along_[1-30]": {"hops_in_a_repeat": 7, "repeat_A": {"[001]": 5.44, "[1-30]": 8.61}, "highest_hop": 4, "migration_barrier_eV": {"r²SCAN": 0.5, "HSE06": 0.5, "DD-PBE0": 0.46, "PBEsol": 0.38}}}], "result": {"in the perfect crystal": {"migration_barrier_eV": {"r²SCAN": 0.13, "HSE06": 0.13, "DD-PBE0": 0.1, "PBEsol": 0.05}}, "along [001]": {"migration_barrier_eV": {"r²SCAN": 0.5, "HSE06": 0.5, "DD-PBE0": 0.46, "PBEsol": 0.38}}, "along [1-30]": {"migration_barrier_eV": {"r²SCAN": 0.5, "HSE06": 0.5, "DD-PBE0": 0.46, "PBEsol": 0.38}}, "segregation_energy_eV_negative_if_bound": {"r²SCAN": -0.4, "HSE06": -0.39, "DD-PBE0": -0.39, "PBEsol": -0.36}, "easiest_top_over_the_lowest_state_in_the_perfect_crystal_eV": {"r²SCAN": 0.1, "HSE06": 0.11, "DD-PBE0": 0.07, "PBEsol": 0.02}, "easiest_direction_less_the_perfect_crystal_eV": {"r²SCAN": 0.37, "HSE06": 0.37, "DD-PBE0": 0.35, "PBEsol": 0.33}, "agreement": "The methods agree on the sign. In r²SCAN, HSE06, DD-PBE0 and PBEsol the migration barrier is higher along the boundary. They span 0.04 eV, or 11% of the largest.", "with_the_segregation_energy_counted": {"about": "That difference plus the segregation energy is the change in the activation energy of the flux that this defect carries, while it's dilute and in equilibrium with the perfect crystal. A strongly bound one soon fills its sites, and then gains less. Another defect may carry more.", "easiest_direction_less_the_perfect_crystal_eV": {"r²SCAN": -0.03, "HSE06": -0.03, "DD-PBE0": -0.03, "PBEsol": -0.03}, "agreement": "In r²SCAN, HSE06, DD-PBE0 and PBEsol the difference is within 0.05 eV of zero."}, "second_code": "On the same structures and the relaxations' k-points, r²SCAN gives the easiest route a migration barrier of 0.50 eV in our DFT code and 0.50 eV in VASP, 1% apart.", "log10_rates": {"about": "The common logarithm of (kT/h) exp(−E/kT), per second, with that migration barrier as E. The prefactor is assumed, and entropies and correlation are left out, so it may be off by a few powers of ten. It's for a defect that is already there.", "at_400_C": {"easiest direction": {"r²SCAN": 9.4, "HSE06": 9.4, "DD-PBE0": 9.7, "PBEsol": 10.3, "spread": 0.9}, "perfect crystal": {"r²SCAN": 12.2, "HSE06": 12.2, "DD-PBE0": 12.4, "PBEsol": 12.8, "spread": 0.6}}, "at_1000_C": {"easiest direction": {"r²SCAN": 11.4, "HSE06": 11.4, "DD-PBE0": 11.6, "PBEsol": 11.9, "spread": 0.5}, "perfect crystal": {"r²SCAN": 12.9, "HSE06": 12.9, "DD-PBE0": 13.0, "PBEsol": 13.2, "spread": 0.3}}}}, "structures": {"of": "Ni as an interstitial, at the boundary, relaxed in r²SCAN", "cell_A": [[5.4442, 8.6081, 0.0], [-5.4442, 8.6081, 0.0], [0.0, 0.0, 31.271]], "boundary_at_z_A": 15.64, "symbols": "Si Si Si Si Si Si Si Si Si Si Si Si Si Si Si Si Si Si Si Si Si Si Si Si Si Si Si Si Si Si Si Si Si Si Si Si Si Si Si Si Si Si Si Si Si Si Si Si Si Si Si Si Si Si Si Si Si Si Si Si Si Si Si Si Si Si Si Si Si Si Si Si Si Si Si Si Si Si Si Si Si Si Si Si Si Si Si Si Si Si Si Si Si Si Si Si Si Si Si Si Si Si Si Si Si Si Si Si Si Si Si Si Si Si Si Si Si Si Si Si Si Si Si Si Si Si Si Si Si Si Si Si Si Si Si Si Si Si Si Si Si Si Si Si Ni", "lowest_form_A": [[4.72, 3.43, 0.38], [2.91, 1.88, 0.91], [3.71, 5.47, 0.99], [5.14, 7.25, 1.69], [1.07, 3.03, 1.89], [4.37, 7.33, 29.38], [0.31, 2.94, 29.58], [1.74, 1.17, 30.28], [2.53, 6.18, 30.36], [0.73, 7.73, 30.89], [4.72, 12.04, 0.38], [2.91, 10.48, 0.91], [3.71, 14.08, 0.99], [5.14, 15.86, 1.69], [1.07, 11.63, 1.89], [4.37, 15.94, 29.38], [0.31, 11.55, 29.58], [1.74, 9.77, 30.28], [2.53, 14.79, 30.36], [0.73, 16.34, 30.89], [3.83, 0.43, 2.56], [2.35, 4.78, 2.74], [1.03, 6.53, 3.51], [5.19, 2.08, 3.57], [2.44, 8.22, 4.32], [3.79, 3.85, 4.37], [5.13, 5.61, 5.21], [1.1, 1.29, 5.29], [3.77, 7.33, 6.07], [2.44, 3.03, 6.11], [1.06, 4.76, 6.93], [5.16, 0.41, 6.97], [2.42, 6.46, 7.82], [3.81, 2.16, 7.82], [5.16, 3.9, 8.66], [1.06, 8.17, 8.7], [2.45, 1.29, 9.52], [3.77, 5.6, 9.56], [1.1, 3.03, 10.34], [5.13, 7.32, 10.42], [3.8, 0.47, 11.27], [2.44, 4.7, 11.31], [5.2, 2.23, 12.07], [1.03, 6.4, 12.12], [2.35, 8.14, 12.89], [3.84, 3.89, 13.06], [1.08, 1.31, 13.74], [5.14, 5.68, 13.93], [3.7, 7.44, 14.64], [2.93, 2.45, 14.71], [4.71, 0.88, 15.25], [0.73, 5.18, 16.02], [2.53, 6.74, 16.54], [1.77, 3.15, 16.61], [0.4, 1.35, 17.32], [4.38, 5.59, 17.52], [1.62, 8.19, 18.19], [3.11, 3.84, 18.38], [4.4, 2.08, 19.16], [0.26, 6.53, 19.21], [3.0, 0.39, 19.97], [1.66, 4.77, 20.0], [0.31, 3.02, 20.83], [4.34, 7.32, 20.94], [1.66, 1.29, 21.71], [3.0, 5.58, 21.76], [4.38, 3.85, 22.58], [0.28, 8.19, 22.62], [3.02, 2.15, 23.46], [1.63, 6.45, 23.46], [0.28, 4.7, 24.3], [4.38, 0.45, 24.34], [3.0, 7.32, 25.16], [1.67, 3.02, 25.2], [4.34, 5.58, 25.98], [0.31, 1.3, 26.06], [1.65, 8.15, 26.9], [3.0, 3.91, 26.95], [0.25, 6.39, 27.7], [4.42, 2.22, 27.76], [3.1, 0.47, 28.53], [1.62, 4.73, 28.71], [3.83, 9.04, 2.56], [2.35, 13.39, 2.74], [1.03, 15.13, 3.51], [5.19, 10.69, 3.57], [2.44, 16.83, 4.32], [3.79, 12.46, 4.37], [5.13, 14.22, 5.21], [1.1, 9.89, 5.29], [3.77, 15.94, 6.07], [2.44, 11.64, 6.11], [1.06, 13.36, 6.93], [5.16, 9.02, 6.97], [2.42, 15.07, 7.81], [3.81, 10.77, 7.82], [5.16, 12.52, 8.65], [1.06, 16.78, 8.7], [2.45, 9.9, 9.52], [3.77, 14.21, 9.55], [1.1, 11.64, 10.34], [5.13, 15.92, 10.42], [3.79, 9.08, 11.27], [2.44, 13.32, 11.3], [5.2, 10.85, 12.06], [1.03, 15.01, 12.12], [2.35, 16.76, 12.89], [3.83, 12.51, 13.06], [1.07, 9.88, 13.76], [5.14, 14.28, 13.94], [3.7, 16.06, 14.64], [2.9, 11.06, 14.69], [4.75, 9.46, 15.23], [0.74, 13.81, 16.01], [2.54, 15.34, 16.54], [1.66, 11.75, 16.64], [0.27, 9.96, 17.34], [4.38, 14.2, 17.53], [1.62, 16.76, 18.22], [3.08, 12.47, 18.4], [4.41, 10.68, 19.14], [0.24, 15.12, 19.22], [3.0, 8.99, 19.96], [1.63, 13.36, 20.03], [0.3, 11.59, 20.86], [4.34, 15.93, 20.93], [1.67, 9.88, 21.72], [3.0, 14.19, 21.76], [4.38, 12.46, 22.56], [0.28, 16.81, 22.61], [3.03, 10.76, 23.45], [1.63, 15.07, 23.46], [0.28, 13.32, 24.3], [4.38, 9.05, 24.34], [3.0, 15.93, 25.16], [1.67, 11.63, 25.2], [4.34, 14.19, 25.98], [0.31, 9.91, 26.06], [1.65, 16.76, 26.91], [3.0, 12.52, 26.95], [0.25, 14.99, 27.7], [4.42, 10.83, 27.76], [3.1, 9.08, 28.53], [1.62, 13.34, 28.71], [3.83, 10.93, 16.78]], "top_of_the_easiest_route_A": [[4.72, 3.43, 0.38], [2.91, 1.88, 0.91], [3.71, 5.47, 0.99], [5.14, 7.25, 1.69], [1.07, 3.03, 1.89], [4.37, 7.33, 29.38], [0.31, 2.94, 29.58], [1.74, 1.17, 30.28], [2.53, 6.18, 30.36], [0.73, 7.73, 30.89], [4.72, 12.04, 0.38], [2.91, 10.48, 0.91], [3.71, 14.08, 0.99], [5.14, 15.86, 1.69], [1.07, 11.63, 1.89], [4.37, 15.94, 29.38], [0.31, 11.55, 29.58], [1.74, 9.77, 30.28], [2.53, 14.79, 30.36], [0.73, 16.34, 30.89], [3.83, 0.43, 2.56], [2.35, 4.78, 2.74], [1.03, 6.52, 3.51], [5.19, 2.08, 3.57], [2.44, 8.22, 4.32], [3.79, 3.85, 4.37], [5.13, 5.6, 5.21], [1.1, 1.28, 5.29], [3.78, 7.32, 6.07], [2.45, 3.02, 6.11], [1.06, 4.75, 6.93], [5.16, 0.4, 6.97], [2.42, 6.45, 7.82], [3.82, 2.15, 7.82], [5.16, 3.9, 8.66], [1.07, 8.16, 8.7], [2.45, 1.28, 9.52], [3.78, 5.59, 9.56], [1.1, 3.02, 10.34], [5.14, 7.31, 10.42], [3.8, 0.46, 11.26], [2.44, 4.69, 11.31], [5.2, 2.22, 12.06], [1.04, 6.39, 12.12], [2.36, 8.13, 12.89], [3.84, 3.88, 13.07], [1.08, 1.28, 13.74], [5.14, 5.66, 13.94], [3.72, 7.44, 14.65], [2.93, 2.42, 14.72], [4.73, 0.87, 15.24], [0.74, 5.18, 16.02], [2.54, 6.73, 16.54], [1.75, 3.13, 16.61], [0.33, 1.35, 17.34], [4.38, 5.59, 17.53], [1.62, 8.18, 18.19], [3.1, 3.83, 18.37], [4.43, 2.07, 19.13], [0.26, 6.52, 19.2], [3.03, 0.37, 19.93], [1.64, 4.75, 20.01], [0.25, 3.06, 20.95], [4.35, 7.32, 20.92], [1.66, 1.31, 21.7], [3.0, 5.58, 21.74], [4.39, 3.86, 22.56], [0.29, 8.2, 22.61], [3.03, 2.15, 23.44], [1.64, 6.46, 23.45], [0.29, 4.72, 24.32], [4.38, 0.45, 24.34], [3.0, 7.33, 25.15], [1.68, 3.02, 25.19], [4.34, 5.59, 25.98], [0.31, 1.3, 26.05], [1.66, 8.15, 26.9], [3.0, 3.91, 26.95], [0.26, 6.39, 27.7], [4.41, 2.22, 27.76], [3.09, 0.47, 28.53], [1.62, 4.73, 28.71], [3.83, 9.04, 2.56], [2.35, 13.38, 2.74], [1.03, 15.13, 3.51], [5.19, 10.69, 3.57], [2.44, 16.82, 4.32], [3.79, 12.45, 4.37], [5.13, 14.21, 5.21], [1.1, 9.89, 5.29], [3.78, 15.93, 6.07], [2.45, 11.63, 6.11], [1.06, 13.36, 6.93], [5.16, 9.01, 6.97], [2.42, 15.06, 7.82], [3.82, 10.76, 7.82], [5.16, 12.5, 8.66], [1.07, 16.77, 8.7], [2.45, 9.89, 9.52], [3.78, 14.2, 9.56], [1.1, 11.63, 10.34], [5.14, 15.92, 10.42], [3.8, 9.06, 11.26], [2.44, 13.3, 11.31], [5.2, 10.82, 12.06], [1.03, 14.99, 12.12], [2.36, 16.74, 12.89], [3.84, 12.48, 13.07], [1.08, 9.88, 13.74], [5.15, 14.27, 13.94], [3.72, 16.04, 14.64], [2.92, 11.04, 14.72], [4.72, 9.49, 15.25], [0.73, 13.78, 16.02], [2.54, 15.32, 16.53], [1.75, 11.74, 16.62], [0.32, 9.96, 17.32], [4.38, 14.19, 17.52], [1.63, 16.77, 18.18], [3.12, 12.43, 18.38], [4.45, 10.69, 19.17], [0.27, 15.13, 19.21], [3.02, 9.0, 19.95], [1.67, 13.36, 19.99], [0.32, 11.61, 20.84], [4.35, 15.93, 20.94], [1.68, 9.89, 21.7], [2.98, 14.21, 21.76], [4.33, 12.5, 22.63], [0.28, 16.82, 22.59], [3.01, 10.75, 23.47], [1.62, 15.08, 23.46], [0.28, 13.32, 24.3], [4.38, 9.06, 24.34], [3.0, 15.94, 25.15], [1.66, 11.63, 25.2], [4.34, 14.2, 25.99], [0.31, 9.91, 26.06], [1.65, 16.76, 26.9], [3.01, 12.52, 26.95], [0.25, 15.0, 27.7], [4.42, 10.83, 27.76], [3.1, 9.08, 28.53], [1.62, 13.34, 28.71], [-3.85, 10.77, 19.38]]}, "run_times": ["search for forms and paths on the learned potential PET-MAD (145 atoms): 8,113 s on 16 vCPUs (AMD EPYC 9755).", "r²SCAN relaxations of forms, paths and saddles in our DFT code, 10 runs (145 atoms): 27 to 222 s each on one H100.", "search for forms and paths on the learned potential PET-MAD, 8 runs (145 to 217 atoms): 2 to 749 s each on 8 vCPUs (AMD EPYC 9755).", "force constants on the learned potential PET-MAD, from which DFT's optimiser starts, 3 runs (145 atoms): 128 to 179 s each on 8 vCPUs (AMD EPYC 9755).", "r²SCAN single point, with a search for lower electronic states, in our DFT code, 12 runs (144 to 145 atoms): 465 to 2,164 s each on 8 vCPUs (AMD EPYC 9755).", "r²SCAN single point, with a search for lower electronic states, in our DFT code, in which at least one calculation stopped for want of memory: 971 s on 8 vCPUs (AMD EPYC 9755).", "r²SCAN single point, with a search for lower electronic states, in our DFT code, 3 runs (145 to 217 atoms): 16 to 21 s each on one H100.", "HSE06 stresses of the perfect crystal, for its lattice, in our DFT code (2 atoms): 7 s on 16 vCPUs (AMD EPYC).", "HSE06 single point, with a search for lower electronic states, in our DFT code, 7 runs (144 to 217 atoms): 23 to 44 s each on one H100.", "r²SCAN electronic permittivity of the perfect crystal in our DFT code (2 atoms): 3 s on 16 vCPUs (AMD EPYC).", "DD-PBE0 stresses of the perfect crystal, for its lattice, in our DFT code (2 atoms): 12 s on 16 vCPUs (AMD EPYC).", "DD-PBE0 single point, with a search for lower electronic states, in our DFT code, 8 runs (144 to 217 atoms): 23 to 42 s each on one H100.", "PBEsol stresses of the perfect crystal, for its lattice, in our DFT code (2 atoms): 3 s on 16 vCPUs (AMD EPYC).", "PBEsol single point, with a search for lower electronic states, in our DFT code, 5 runs (144 to 145 atoms): 300 to 471 s each on 8 vCPUs (AMD EPYC 9755).", "r²SCAN band edges of the perfect crystal in our DFT code (2 atoms): 2 s on 16 vCPUs (AMD EPYC 9755).", "HSE06 band edges of the perfect crystal in our DFT code (2 atoms): 5 s on 16 vCPUs (AMD EPYC).", "DD-PBE0 band edges of the perfect crystal in our DFT code (2 atoms): 5 s on 16 vCPUs (AMD EPYC).", "PBEsol band edges of the perfect crystal in our DFT code (2 atoms): 4 s on 16 vCPUs (AMD EPYC).", "r²SCAN relaxations of forms, paths and saddles in our DFT code, 2 runs (217 atoms): 620 to 1,121 s each on 16 vCPUs (AMD EPYC 9755).", "PBEsol single point, with a search for lower electronic states, in our DFT code, 3 runs (216 to 217 atoms): 13 to 14 s each on one H100.", "r²SCAN single point, with a search for lower electronic states, in our DFT code (216 atoms): 492 s on 16 vCPUs (AMD EPYC 9755).", "HSE06 single point, with a search for lower electronic states, in our DFT code (216 atoms): 28 s on one H200."]}